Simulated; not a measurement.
{"formula": "TiMnSi", "space_group": "P-62m", "property": "optical response and colour of a metal", "method": {"name": "r²SCAN", "program": "dft", "known_error": "In our tests on 21 metals, its reflectance near 633 nm missed the measured one by 4 percentage points in the median, but by 19 to 28 in copper, TiN and AuAl₂, and in an earlier test by 38 in VN."}, "notes": ["The spectrum is that of independent particles, without local fields or spin–orbit coupling. The free electrons' damping isn't calculated, but taken as 0.1 eV. The transitions between bands are smeared by 0.1 eV, and their lifetimes, which would smooth peaks and dips, are left out.", "A reflectance is a flat surface's at normal incidence, and the colour is that of its mirror reflection in daylight. They and ε are means over polarisations. The film is free-standing and has that mean ε, and the sunlight is AM1.5G. The sphere is far smaller than the wavelength, and a value for a range is a mean over photon energy. The dip is the lowest clear local minimum from 390 to 750 nm, and its place is only rough.", "These are the figures of the magnetic order that is given, and can change much with that order. The plasma energy and colour can be far off if the moments are false.", "The lowest plasmon is taken as the first energy at which ε₁ rises through zero with an ε₂ under 2, or under 5 if that zero is sharp. The strongest peak of energy loss can lie far higher. Over 8 eV ε₁ often grazes zero, so the plasmon can be many eV wide, and another zero could have counted. Its energy hasn't been tested against measurement.", "The remaining notes are on the crystal's structure and ground state.", "r²SCAN can give a metal moments that are too large, or that the real one lacks, and can choose the wrong order.", "r²SCAN's large moments on Mn made several metals' volumes over 5% too large in our tests."], "values": {"unscreened_plasma_energy_of_free_electrons_eV": 2.22, "least_unscreened_plasma_energy_over_polarisations_eV": 1.55, "polarisation_of_plasmon_and_onset": "along c", "lowest_plasmon_eV": 18.81, "interband_onset_eV": null, "reflectance_percent": {"450 nm": 48, "550 nm": 48, "633 nm": 56, "650 nm": 57}, "permittivity_at_633_nm": {"ε1": -1.4, "ε2": 22}, "dip_in_reflectance": {"wavelength_nm": 520, "reflectance_percent": 44}, "interband_ε2": {"0.5 eV": 47, "0.75 eV": 40, "1 eV": 31, "1.25 eV": 28, "1.5 eV": 29, "2 eV": 21, "3 eV": 15, "5 eV": 7.7}, "plasmonic_quality_−ε1/ε2_at_633_nm": 0.06, "colour_CIELAB": {"L*": 76, "a*": 7, "b*": 2, "C*": 8}, "sunlight_absorbed_by_an_opaque_piece_percent": 46, "daylight_through_a_10_nm_film_percent": 27, "width_of_hyperbolic_range_eV": 0.0, "absorption_of_a_small_sphere_in_water_um2_per_um3": {"400 to 700 nm": 14, "700 to 1350 nm": 4.4}, "mean_interband_ε2_from_800_to_2500_nm": 34}, "structure": {"cell": {"a": 6.452, "c": 3.564}, "sites": [["Ti", "3f", 0.4139, 0, 0], ["Mn", "3g", 0.7502, 0, 0.5], ["Si", "1a", 0, 0, 0], ["Si", "2d", "1/3", "2/3", 0.5]], "relaxed_in": "r²SCAN", "starting_structure": "a calculated one from the Alexandria database"}, "ground_state": {"method": "r²SCAN", "program": "dft", "energy_above_hull_meV_per_atom": 0, "magnetic_order": "ferrimagnetic"}, "notes_on_the_results": {"notes": ["The free electrons' plasma energy is 2.22 eV (1.5 across c and 3.2 along c). The plasmon is given for light polarised along c, where the crystal conducts best. That polarisation's ε₁ first rises through zero at 1.11 eV, but with an ε₂ of 25 that is too damped to count as a plasmon. The lowest zero that is sharp, or has little loss, is the plasmon at 18.81 eV.", "For light polarised along c, the ε₂ of the transitions between bands is already over 1 at 0.3 eV, the lowest energy that is looked at, so no onset is given. A clear window, in which it stays under 1 just above the plasmon, is looked for only where the plasmon lies under 5 eV.", "At 633 nm, depending on the polarisation, it reflects 58% across c and 53% along c, a contrast of 5 points.", "The absorption of a small sphere of it in water has no strong, clear peak between 0.5 and 5 eV, but rises to 53 μm² per μm³ by 5 eV. The sphere's plasmon needs ε₁ near −3.5 and a small ε₂.", "From 2.87 eV to 3.93 eV, ε₁ is negative for one polarisation and positive for another, and that is the widest of several such stretches. But to count as hyperbolic it has to be larger in size than ε₂ in both, and no such range is 0.05 eV wide. Within that stretch it comes nearest at 3.24 eV, where ε is −2.7 + 13i across c and 4.2 + 14i along c."]}, "run_times": {"this_property": ["r²SCAN single point with independent-particle optics (9 atoms, 896 k-points, 70 empty bands, k·p interpolation between the k-points, spin-polarised): 42 min on 4 vCPUs (AMD EPYC)."]}}